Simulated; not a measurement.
{"material": "amorphous SiO₂/largely crystalline HfO₂ with an oxide layer of V", "family": "dipole layers between amorphous silica and largely crystalline hafnia", "design": {"dopant": "V", "codopant": null, "share": 50}, "added_cations_1e14_per_cm2": {"V": 7.26}, "method": "Learned potentials made this structure. NEP89 quenched the two films, and PET-MAD relaxed them, and then, with every mass set to 25 u, melted the middle of the stack at 5000 K, held it at 3200 K for 4.5 ps, cooled it to 1400 K in 9 ps and then to 100 K, and relaxed it. r²SCAN at 500 eV (PAW, Γ point, dipole correction) then relaxed it for up to 12 steps, towards 0.12 eV/Å. Atoms tagged 0 stayed where the potentials put them, and those tagged 2 moved as one body. The undoped stacks' and crystalline oxides' values were calculated beforehand in the DFT code, with the same PAW files. A threshold shift is the vacuum step of a blank, which is the same stack with a layer of HfO₂, less this stack's.", "check_against_measurements": "This method missed its check: for six elements, differences between mean shifts were 0.32 V off, where 0.25 was allowed and predicting no change gives 0.44. That supports a large change's direction, and not its size. The other quantities are unchecked. No measured shift was compared for V.", "limits": "There is no silicon channel, gate metal or fixed charge, and the layer was put at the interface by hand. The potentials have no explicit long-range electrostatics. PET-MAD's energies favour large dipoles more than r²SCAN's do, so it probably exaggerates differences between layers. The slab's free faces can set its gap. The melt's height is fixed by an assumed volume for each oxide, which the added thickness mostly repeats.", "note": "This is one small glass. Its step scatters from glass to glass by 0.6 to 1.2 V, depending on the layer, so only the mean of many is a prediction. A state's shares are as the DFT code divides it among the atoms, and another division would give other shares.", "zero_of_the_shifts": "The blank only adds HfO₂ to HfO₂, which should shift nothing, yet its vacuum step lies 0.26 ± 0.05 V from that of the stack with no layer, for an unknown cause. So the zero of these shifts is unsure by about that much, and those from the blank were mostly more negative than the measured ones.", "threshold_shift_of_all_cells_V": {"mean": -0.254, "standard_error": 0.067, "cells": 125, "mean_from_the_stack_with_no_layer": 0.003}, "r2SCAN": {"vacuum_step_hafnia_less_silica_eV": -1.849, "slab_gap_eV": 0.628, "highest_filled_state_shares": {"O": 0.93, "Si": 0.06, "Hf": 0.0, "V": 0.01}, "lowest_empty_state_shares": {"O": 0.24, "Si": 0.0, "Hf": 0.01, "V": 0.75}, "threshold_shift_V": 0.851, "largest_force_left_eV_per_angstrom": 0.506, "dopants": {"V": {"effective_coordination_number": 3.71, "oxygen_bond_angstrom": 1.713, "share_of_its_oxygens_on_Si": 0.41, "share_of_its_oxygens_on_Hf": 0.38}}, "Si_O_Si_bridges": 41, "oxygens_on_one_Si": 14, "O_O_bonds": 0}, "structure_from_the_learned_potentials": {"cell_angstrom": [10.5, 10.5, 30.0], "elements": "O O Si Si Si Si O Si O O O Si O O O O O O O O Si Si Si Si O O O O O O O Si O O O O O O Si O Si O O O Si Si Si Si O O Si Si Si O O O Si O O O O O O Si Si Si O O O O O O Hf O O O Hf O Hf O O Hf Hf O Hf O O O O Hf O Hf Hf O O O O O O O O O O O O O O O O Hf O O Hf Hf O Hf O O O O Hf Hf Hf O Hf Hf Hf Hf O O O O O O Hf O O O O Hf Hf O O Hf O O O O V O O V O O V V O O V O O V O O O O V O O V O O", "tags": "0100001111100111010100100100001000100110110110111110111110110001001100001121112222212221222111221122212121111112122221121212122112112221121121211111111111111111111111111111", "positions_angstrom": [[1.488, 1.186, 6.95], [3.545, 1.464, 9.848], [5.208, 3.607, 6.294], [2.001, 6.512, 8.515], [0.108, 1.765, 7.645], [2.524, 10.424, 6.724], [10.047, 3.029, 11.223], [8.463, 1.77, 13.639], [3.096, 3.268, 11.658], [3.762, 0.633, 12.298], [7.634, 2.226, 12.336], [10.142, 4.735, 7.945], [2.964, 9.984, 8.243], [9.26, 0.365, 13.332], [4.52, 9.569, 10.298], [9.203, 2.794, 16.676], [0.076, 7.246, 5.151], [0.505, 8.694, 19.377], [6.92, 10.474, 6.163], [6.818, 0.651, 10.247], [5.449, 0.636, 6.497], [6.545, 5.991, 6.436], [4.254, 4.418, 11.591], [3.738, 6.014, 6.159], [5.057, 3.62, 7.911], [6.646, 3.692, 9.888], [7.717, 6.801, 5.68], [5.443, 2.107, 5.818], [2.614, 6.814, 5.327], [1.752, 9.341, 5.793], [1.965, 7.122, 10.054], [5.653, 4.68, 8.974], [9.348, 0.839, 7.136], [1.266, 7.563, 7.519], [7.908, 8.78, 10.875], [9.539, 5.99, 7.124], [3.376, 6.123, 7.744], [3.92, 8.373, 12.528], [9.458, 4.504, 10.836], [9.103, 8.836, 6.266], [4.523, 9.759, 11.903], [0.524, 1.889, 9.16], [10.342, 3.314, 7.164], [3.3, 9.74, 14.845], [6.983, 3.471, 11.48], [9.23, 7.217, 6.08], [2.924, 1.672, 11.329], [0.313, 9.02, 16.544], [4.525, 5.071, 10.102], [9.199, 4.501, 9.24], [0.009, 1.574, 10.635], [4.172, 0.146, 9.122], [4.64, 7.016, 13.07], [8.1, 4.653, 11.696], [0.152, 8.705, 12.272], [10.277, 5.876, 11.197], [9.843, 9.356, 13.538], [7.96, 9.428, 8.36], [1.362, 1.21, 11.473], [9.452, 0.359, 10.387], [6.523, 4.466, 5.868], [3.907, 4.44, 5.731], [3.986, 0.092, 5.977], [7.982, 10.206, 9.874], [1.427, 7.761, 5.902], [8.323, 10.082, 6.934], [5.58, 3.739, 12.221], [3.939, 5.673, 12.556], [5.176, 6.732, 5.969], [1.083, 5.178, 8.555], [6.45, 5.825, 8.087], [5.37, 0.556, 8.116], [7.308, 1.634, 20.635], [3.649, 2.81, 18.738], [7.472, 4.242, 23.027], [1.851, 3.981, 17.567], [5.689, 9.258, 19.05], [9.281, 5.57, 21.021], [7.473, 8.023, 24.406], [0.478, 6.776, 22.824], [3.973, 4.248, 23.036], [5.724, 5.358, 23.31], [3.971, 8.026, 24.412], [9.121, 8.035, 20.863], [5.723, 0.114, 23.318], [0.473, 4.247, 23.036], [9.223, 1.477, 24.799], [5.65, 2.88, 20.356], [2.222, 1.482, 24.806], [3.973, 2.778, 24.43], [5.723, 1.479, 24.796], [0.507, 7.097, 20.728], [7.376, 6.864, 20.648], [2.139, 0.342, 21.077], [2.223, 9.174, 24.843], [2.223, 3.926, 24.849], [2.177, 5.624, 21.208], [7.642, 2.737, 18.748], [9.219, 3.922, 24.848], [0.476, 9.501, 23.026], [3.965, 1.529, 22.843], [2.283, 8.116, 21.073], [2.221, 6.732, 24.79], [4.836, 8.878, 16.927], [7.471, 1.524, 22.841], [5.72, 5.722, 21.294], [2.362, 2.852, 21.01], [5.728, 8.174, 20.75], [9.666, 9.721, 17.396], [5.671, 4.192, 18.686], [6.005, 3.301, 16.857], [3.961, 6.777, 22.826], [9.015, 9.392, 19.324], [0.475, 8.024, 24.411], [5.725, 9.17, 24.838], [2.223, 0.12, 23.324], [7.473, 9.497, 23.02], [0.409, 4.809, 15.677], [9.708, 2.809, 14.027], [3.971, 9.501, 23.026], [2.361, 9.441, 19.563], [0.473, 2.777, 24.431], [4.016, 1.62, 20.645], [9.224, 6.727, 24.778], [0.474, 1.851, 20.777], [9.223, 5.358, 23.31], [2.222, 5.364, 23.315], [4.043, 6.857, 20.741], [5.659, 0.489, 21.279], [5.726, 3.924, 24.849], [8.993, 2.78, 21.025], [1.446, 1.32, 18.638], [5.721, 6.73, 24.777], [0.475, 1.529, 22.844], [7.473, 2.775, 24.427], [0.37, 3.52, 19.606], [9.518, 0.332, 20.802], [9.222, 9.167, 24.836], [2.979, 6.648, 16.609], [8.968, 4.152, 19.539], [9.224, 0.114, 23.319], [4.874, 7.004, 14.664], [7.471, 6.77, 22.822], [2.305, 4.33, 19.613], [5.464, 5.935, 17.242], [6.588, 0.746, 17.166], [0.158, 9.273, 14.942], [4.081, 5.305, 19.375], [7.25, 2.135, 16.748], [1.859, 9.448, 17.114], [7.304, 0.046, 19.428], [0.532, 5.763, 17.258], [1.166, 6.062, 18.946], [1.245, 2.135, 15.939], [3.449, 9.965, 16.382], [4.528, 7.03, 16.414], [6.065, 9.75, 12.569], [7.241, 5.3, 19.293], [2.311, 2.243, 17.519], [0.274, 7.375, 16.715], [4.086, 0.134, 19.222], [10.408, 3.145, 15.576], [7.536, 1.772, 14.972], [9.561, 5.297, 17.814], [7.438, 8.09, 18.883], [1.65, 6.618, 12.811], [7.204, 8.478, 12.378], [3.509, 1.2, 16.654], [3.849, 8.111, 19.11], [0.903, 7.172, 11.56], [6.185, 7.084, 12.41], [8.439, 8.453, 13.612]]}, "structure_after_r2SCAN": {"cell_angstrom": [10.5, 10.5, 30.0], "elements": "O O Si Si Si Si O Si O O O Si O O O O O O O O Si Si Si Si O O O O O O O Si O O O O O O Si O Si O O O Si Si Si Si O O Si Si Si O O O Si O O O O O O Si Si Si O O O O O O Hf O O O Hf O Hf O O Hf Hf O Hf O O O O Hf O Hf Hf O O O O O O O O O O O O O O O O Hf O O Hf Hf O Hf O O O O Hf Hf Hf O Hf Hf Hf Hf O O O O O O Hf O O O O Hf Hf O O Hf O O O O V O O V O O V V O O V O O V O O O O V O O V O O", "tags": "0100001111100111010100100100001000100110110110111110111110110001001100001121112222212221222111221122212121111112122221121212122112112221121121211111111111111111111111111111", "positions_angstrom": [[1.488, 1.186, 6.95], [3.531, 1.45, 9.847], [5.208, 3.607, 6.294], [2.001, 6.512, 8.515], [0.108, 1.765, 7.645], [2.524, 10.424, 6.724], [9.998, 2.973, 11.243], [8.282, 1.659, 13.527], [3.08, 3.219, 11.65], [3.742, 0.597, 12.288], [7.49, 2.25, 12.276], [10.142, 4.735, 7.945], [2.964, 9.984, 8.243], [9.103, 0.321, 13.088], [4.529, 9.558, 10.268], [8.991, 2.916, 16.686], [0.076, 7.246, 5.151], [0.132, 8.229, 18.904], [6.92, 10.474, 6.163], [6.784, 0.611, 10.267], [5.449, 0.636, 6.497], [6.545, 5.991, 6.436], [4.182, 4.41, 11.538], [3.738, 6.014, 6.159], [5.057, 3.62, 7.911], [6.647, 3.728, 9.896], [7.717, 6.801, 5.68], [5.443, 2.107, 5.818], [2.614, 6.814, 5.327], [1.752, 9.341, 5.793], [1.975, 7.119, 10.055], [5.653, 4.68, 8.974], [9.348, 0.839, 7.136], [1.266, 7.563, 7.519], [7.814, 8.744, 10.834], [9.539, 5.99, 7.124], [3.376, 6.123, 7.744], [3.83, 8.349, 12.407], [9.47, 4.47, 10.85], [9.103, 8.836, 6.266], [4.497, 9.729, 11.866], [0.512, 1.897, 9.164], [10.342, 3.314, 7.164], [3.096, 9.415, 14.623], [6.94, 3.564, 11.491], [9.23, 7.217, 6.08], [2.898, 1.631, 11.322], [0.106, 8.993, 16.224], [4.481, 5.042, 10.054], [9.211, 4.496, 9.254], [-0.017, 1.539, 10.622], [4.172, 0.146, 9.122], [4.503, 6.972, 12.926], [8.115, 4.674, 11.714], [0.007, 8.699, 12.015], [10.364, 5.776, 11.248], [9.733, 9.339, 13.305], [7.96, 9.428, 8.36], [1.337, 1.168, 11.463], [9.426, 0.336, 10.333], [6.523, 4.466, 5.868], [3.907, 4.44, 5.731], [3.986, 0.092, 5.977], [7.951, 10.191, 9.862], [1.427, 7.761, 5.902], [8.323, 10.082, 6.934], [5.547, 3.887, 12.229], [3.728, 5.676, 12.409], [5.176, 6.732, 5.969], [1.083, 5.178, 8.555], [6.45, 5.825, 8.087], [5.37, 0.556, 8.116], [6.966, 1.211, 20.179], [3.311, 2.401, 18.454], [7.114, 3.721, 22.518], [1.559, 3.359, 17.084], [5.345, 8.969, 18.96], [8.953, 5.104, 20.436], [7.115, 7.502, 23.897], [0.119, 6.255, 22.316], [3.614, 3.726, 22.528], [5.365, 4.837, 22.802], [3.613, 7.505, 23.903], [8.783, 7.59, 20.455], [5.365, -0.407, 22.81], [0.114, 3.726, 22.528], [8.864, 0.956, 24.29], [5.308, 2.399, 20.026], [1.863, 0.961, 24.297], [3.614, 2.257, 23.921], [5.365, 0.958, 24.288], [0.123, 6.62, 20.252], [7.066, 6.374, 20.167], [1.816, -0.135, 20.654], [1.865, 8.653, 24.334], [1.864, 3.405, 24.341], [1.8, 5.14, 20.729], [7.158, 2.279, 18.256], [8.861, 3.401, 24.339], [0.117, 8.98, 22.518], [3.607, 1.008, 22.334], [1.898, 7.633, 20.612], [1.863, 6.21, 24.281], [4.592, 8.59, 16.682], [7.113, 1.003, 22.332], [5.358, 5.162, 20.728], [1.94, 2.403, 20.615], [5.381, 7.654, 20.47], [9.423, 9.621, 17.09], [5.225, 3.824, 18.389], [5.508, 3.055, 16.491], [3.602, 6.256, 22.317], [8.678, 8.988, 18.932], [0.116, 7.503, 23.902], [5.366, 8.649, 24.329], [1.864, -0.401, 22.815], [7.114, 8.976, 22.511], [0.212, 4.68, 15.461], [9.462, 2.724, 14.034], [3.613, 8.98, 22.518], [1.978, 9.011, 19.133], [0.114, 2.256, 23.922], [3.593, 1.191, 20.171], [8.866, 6.206, 24.27], [0.096, 1.455, 20.285], [8.864, 4.837, 22.802], [1.864, 4.843, 22.806], [3.664, 6.415, 20.275], [5.284, -0.147, 20.673], [5.368, 3.403, 24.34], [8.628, 2.356, 20.36], [1.046, 0.846, 18.4], [5.363, 6.209, 24.268], [0.116, 1.008, 22.335], [7.114, 2.254, 23.918], [0.03, 3.173, 19.115], [9.122, -0.132, 20.447], [8.863, 8.646, 24.327], [2.632, 6.387, 16.264], [8.629, 3.726, 18.797], [8.866, -0.407, 22.811], [4.718, 6.878, 14.512], [7.113, 6.249, 22.314], [1.938, 3.857, 19.158], [5.119, 5.639, 16.977], [5.816, 0.487, 16.726], [0.107, 9.367, 14.655], [3.636, 4.932, 18.88], [6.669, 1.81, 16.505], [1.656, 9.251, 16.848], [7.026, -0.274, 18.861], [0.191, 5.802, 16.856], [0.991, 5.72, 18.427], [0.687, 1.539, 15.74], [3.309, 9.72, 16.138], [4.205, 6.774, 16.21], [6.015, 9.669, 12.572], [6.92, 4.845, 18.78], [1.896, 1.702, 17.134], [-0.03, 7.355, 16.194], [3.645, -0.243, 18.696], [10.209, 2.989, 15.551], [7.363, 1.495, 14.842], [9.217, 5.421, 17.488], [7.049, 7.739, 18.565], [1.602, 6.838, 12.874], [7.122, 8.378, 12.317], [3.212, 1.003, 16.216], [3.55, 7.742, 18.74], [0.88, 7.177, 11.528], [6.056, 7.012, 12.282], [8.398, 8.363, 13.508]]}, "run_times": ["melt and quench of 2 cells with the learned potential PET-MAD, 64 runs (172 atoms): 2,081 to 5,936 s each on 4 vCPUs (AMD EPYC, Intel Xeon).", "r²SCAN relaxation, 128 runs (172 atoms): 104 to 733 s each on 16 vCPUs (AMD EPYC, Intel Xeon).", "HSE06 single point, 4 runs (172 atoms): 557 to 805 s each on 16 vCPUs (AMD EPYC)."]}